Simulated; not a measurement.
{"formula": "CaClF", "space_group": "P4/nmm", "property": "elastic stiffness", "method": {"name": "r²SCAN, from the stresses under strains of about 1% with the atoms relaxed, at 0 K", "program": "dft", "known_error": "In our tests of r²SCAN on semiconductors and insulators without moments, the bulk modulus was typically 6% from the measured one (167 crystals), and the shear modulus 4%, mostly too high (57)."}, "notes": ["The constants are the independent ones, in Voigt's notation, with x along a and y in the plane of a and b.", "The first three moduli are a polycrystal's, as Hill's means of Reuss's and Voigt's bounds, and they give the sound speeds and the Debye temperature. The hydrostatic bulk modulus is a single crystal's, in the limit of zero pressure. The minimum conductivity is Cahill's estimate of what vibrations alone would carry in the same solid fully disordered, at high temperature, and isn't the crystal's.", "An elastically stable crystal can still have unstable vibrations.", "The remaining notes are on the crystal's structure and ground state.", "The gap of a halide in r²SCAN is typically 25 to 35% too narrow, by our tests."], "structure": {"origin_choice": 2, "cell": {"a": 3.867, "c": 6.871}, "sites": [["Ca", "2c", 0.25, 0.25, 0.1932], ["Cl", "2c", 0.25, 0.25, 0.6465], ["F", "2a", 0.75, 0.25, 0]], "relaxed_in": "r²SCAN", "starting_structure": "a measured one from the Crystallography Open Database"}, "values": {"bulk_modulus_GPa": 56.2, "shear_modulus_GPa": 29.6, "young_modulus_GPa": 75.5, "poisson_ratio": 0.28, "elastically_stable": true, "elastic_constants_GPa": {"C11": 111, "C12": 35.3, "C13": 44.5, "C33": 58.0, "C44": 36.0, "C66": 37.6}, "density_g_per_cm3": 3.06, "hydrostatic_bulk_modulus_GPa": 53.7, "bulk_modulus_bounds_GPa": [53.7, 58.7], "shear_modulus_bounds_GPa": [26.8, 32.3], "universal_anisotropy_index": 1.1, "bulk_over_shear_modulus": 1.9, "young_moduli_along_x_y_z_GPa": [76.8, 76.8, 30.9], "linear_compressibilities_along_x_y_z_per_TPa": [2.98, 2.98, 12.7], "longitudinal_sound_speed_km_per_s": 5.59, "transverse_sound_speed_km_per_s": 3.11, "mean_sound_speed_km_per_s": 3.46, "debye_temperature_K": 400, "minimum_lattice_thermal_conductivity_W_per_m_K": 0.99}, "ground_state": {"method": "r²SCAN", "program": "dft", "energy_above_hull_meV_per_atom": 0, "magnetic_order": "none"}, "run_times": {"this_property": ["r²SCAN relaxation in a fixed cell for the elastic constants, 4 runs (6 atoms, 192 k-points): from 8 s to 19 s (both of those: 4 steps) on 4 vCPUs (Intel Xeon), summing to 53 s."]}}